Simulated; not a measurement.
{"formula": "TmZn3P3", "space_group": "P6_3/mmc", "property": "band gap", "method": {"name": "HSE06, without phonons or spin–orbit coupling", "program": "our DFT code", "known_error": "In our tests on six semiconductors with 4f electrons in the core, HSE06's gap was narrower than the measured one, mostly an edge of absorption, by 0.35 eV on average and by up to 0.6."}, "notes": ["Real 4f levels can lie within the gap, and absorb light below it.", "The remaining notes are on the crystal's structure and ground state.", "Tm is calculated as trivalent, with its 4f electrons held in the core, so their moment and levels are left out. Its PAW file is pslibrary's, regenerated with an added f projector that was set by agreement with VASP.", "Tm's empty 4f level may really lie below the conduction band, and narrow the gap."], "values": {"band_gap_eV": 0.87, "gap_type": "indirect", "valence_top_at": "Γ", "conduction_bottom_at": "M", "least_direct_gap_eV": 2.06, "least_direct_gap_at": "Γ"}, "structure": {"cell": {"a": 3.95, "c": 19.681}, "sites": [["Tm", "2a", 0, 0, 0], ["Zn", "2c", "1/3", "2/3", 0.25], ["Zn", "4f", "1/3", "2/3", 0.6283], ["P", "2d", "1/3", "2/3", 0.75], ["P", "4f", "1/3", "2/3", 0.083]], "relaxed_in": "r²SCAN", "starting_structure": "a guess, made by putting other elements into another crystal's structure, and relaxing or resizing it with learned potentials"}, "ground_state": {"method": "r²SCAN", "program": "our DFT code", "energy_above_hull_meV_per_atom": 0, "band_gap_eV": 0.52, "magnetic_order_without_4f_moments": "none"}, "run_times": {"this_property": ["Our DFT code, HSE06 single point with band energies (14 atoms, 98 k-points, bands at 3 k-points): 2.5 min on 16 vCPUs (Intel Xeon)."]}}